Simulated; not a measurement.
{"formula": "Ba2Ta15O32", "space_group": "R-3", "property": "relaxed structure and formation energy", "method": {"name": "r²SCAN", "program": "dft", "known_error": "On oxides and halides in our tests, it missed measured formation enthalpies by 0.07 eV per atom and volumes by 1% on average. Its competing phases and elements may have used one too. Put on one zero, their energies agreed within 0.13 meV per atom in nine of ten, but about one magnetic run in fifty ended in another state."}, "notes": ["A learned potential took the relaxation's first steps, and DFT finished it. No distortion of lower symmetry was looked for, except any that an order of spins or orbitals brings, so the crystal may be unstable against one.", "The values with spin–orbit coupling rest on a further run, with no atom moved. All the others leave it out.", "The hull is built from a list of measured and predicted phases of these elements, in the same method. Most of those were relaxed by a learned potential and then loosely by DFT, which in a few left the potential's cell as it was.", "In our tests the cohesive energies of 22 transition metals missed by 0.4 eV per atom on average, and a compound carries its elements' errors in proportion.", "The states at the Fermi level are averaged over about 0.1 eV.", "A label such as Ta1 counts that element's sites, in the structure's order.", "The formation energy is relative to bcc Ba, bcc Ta and O₂ molecules."], "values": {"formation_energy_eV_per_atom": -3.014, "energy_above_hull_meV_per_atom": 0, "cohesive_energy_eV_per_atom": 7.39, "band_gap_eV": 0.0, "states_at_fermi_level_per_eV_per_atom": 0.2, "unenhanced_sommerfeld_coefficient_mJ_per_K2_per_mol_of_atoms": 0.48, "density_g_per_cm3": 9.3, "volume_Å3_per_atom": 12.76, "magnetic_order": "none", "formation_energy_with_spin_orbit_eV_per_atom": -3.009, "band_gap_with_spin_orbit_eV": 0.0, "states_at_fermi_level_with_spin_orbit_per_eV_per_atom": 0.21, "dimensions_of_bonding": 3, "is_polar": false, "nearest_neighbours_Å": {"Ta–O": 1.9, "Ba–O": 2.91}, "neighbours": {"Ba": "12 O at 2.91 to 3.15 Å [BaO₁₂ anticuboctahedron]", "Ta1, Ta2 and Ta4": "6 O at 1.90 to 2.10 Å [TaO₆ octahedron, uneven bonds, angles 77 to 98°]", "Ta3": "5 O at 2.05 to 2.21 Å and 4 Ta (2 at 2.76 and 2 at 2.80 Å) [TaO₅ square pyramid]", "O1 and O5": "3 Ta at 1.95 to 2.21 Å", "O2": "2 Ta at 1.90 and 1.99 Å (141° apart) and 1 Ba at 3.15 Å", "O3": "3 Ta (1 at 2.04, 1 at 2.09 and 1 at 2.13 Å) and 1 Ba at 3.07 Å", "O4": "2 Ta at 1.98 and 2.03 Å (106° apart) and 2 Ba at 2.91 and 3.00 Å", "O6": "3 Ta (1 at 1.93, 1 at 2.05 and 1 at 2.11 Å)"}, "shortest_distances_of_other_pairs_Å": {"Ba–Ta": 3.75}, "lowest_mixture_of_other_formulas": [{"formula": "BaTa8O14", "space_group": "Pbam", "share_of_atoms": 0.503, "formation_energy_eV_per_atom": -2.839, "structure_is_by_analogy": true}, {"formula": "Ta2O5", "space_group": "C2/c", "share_of_atoms": 0.327, "formation_energy_eV_per_atom": -3.09, "structure_is_by_analogy": true}, {"formula": "BaTa2O6", "space_group": "Pbam", "share_of_atoms": 0.171, "formation_energy_eV_per_atom": -3.283, "structure_is_by_analogy": true}], "energy_above_that_mixture_meV_per_atom": -17}, "measured": ["Measured at an unlisted temperature: a = 7.773 Å and c = 35.414 Å (Siegrist et al., Materials Research Bulletin, 1997; COD 9012070). The relaxed volume is 1.2% larger. In the measured cell, the relaxed fractional coordinates put every atom within 0.03 Å of its measured place.", "Measured: volume 12.61 Å³/atom (diffraction)."], "structure": {"cell": {"a": 7.8, "c": 35.605}, "sites": [["Ba", "6c", 0, 0, 0.3603], ["Ta", "3a", 0, 0, 0], ["Ta", "6c", 0, 0, 0.1389], ["Ta", "18f", 0.0233, 0.2147, 0.5324], ["Ta", "18f", 0.0696, 0.4741, 0.401], ["O", "6c", 0, 0, 0.2377], ["O", "18f", 0.0104, 0.2146, 0.0317], ["O", "18f", 0.0297, 0.2352, 0.4314], ["O", "18f", 0.0589, 0.2337, 0.293], ["O", "18f", 0.06, 0.2364, 0.8958], ["O", "18f", 0.0724, 0.2381, 0.1668]], "relaxed_in": "r²SCAN", "before_relaxation": {"source": "a measured one from the Crystallography Open Database", "space_group": "R-3", "cell": {"a": 7.773, "c": 35.414}, "sites": [["Ba", "6c", 0, 0, 0.3608], ["Ta", "3a", 0, 0, 0], ["Ta", "6c", 0, 0, 0.1387], ["Ta", "18f", 0.023, 0.2152, 0.5325], ["Ta", "18f", 0.0698, 0.4739, 0.4008], ["O", "6c", 0, 0, 0.2372], ["O", "18f", 0.0104, 0.2146, 0.0315], ["O", "18f", 0.0272, 0.2343, 0.4315], ["O", "18f", 0.0603, 0.2328, 0.2933], ["O", "18f", 0.0633, 0.2392, 0.8957], ["O", "18f", 0.0741, 0.2402, 0.1668]]}}, "notes_on_the_results": {"notes": ["Through its 12 O, Ba shares faces with 3 Ta, edges with 3 Ba and 6 Ta, and corners with 6 Ta. Through its 5 to 6 O, each Ta shares a face with 0 to 1 Ba, edges with 0 to 1 Ba and 0 to 3 Ta, and corners with 0 to 6 Ba and 5 to 8 Ta (Ta–O–Ta 82 to 174°).", "No other structure of this formula was found to lie lower.", "The relaxed crystal is itself among the listed phases, one from the Materials Project, and the Materials Project or the COD lists a sample in its space group.", "No lower state came from starting with parallel or opposed spins.", "Its Fermi level lies less than 0.1 eV above a gap of about 1.4 eV, with 1 electron between them for every 49 atoms."]}, "run_times": {"relaxation_and_ground_state": ["The learned potential PET-MAD, first guess at the structure, which DFT may not use (49 atoms): 14 s on 4 vCPUs (AMD EPYC).", "r²SCAN single point, 16 runs: from 10 s (49 atoms, 32 k-points, light settings) to 55 s (49 atoms, 196 k-points, spin-polarised) on 16 vCPUs (AMD EPYC), summing to 6.0 min.", "r²SCAN relaxation (49 atoms, 81 k-points, 8 steps): 34 s on 16 vCPUs (AMD EPYC).", "r²SCAN single point with band energies (49 atoms, 81 k-points, bands at 68 k-points): 45 s on 16 vCPUs (AMD EPYC).", "r²SCAN single point with density of states (49 atoms, 32 k-points, 256-point k-mesh for the density of states): 24 s on 16 vCPUs (AMD EPYC).", "r²SCAN+SOC single point with density of states (49 atoms, 32 k-points, 256-point k-mesh for the density of states): 93 s on 16 vCPUs (AMD EPYC).", "Together these used 2.5 vCPU-hours."]}}